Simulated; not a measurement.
{"formula": "Y2HfSi2", "space_group": "P4/mbm", "property": "electric field gradients and quadrupole couplings", "method": {"name": "r²SCAN", "program": "dft", "known_error": "In our tests on 74 crystals, none a known magnet or with a U, 83 quadrupole couplings lay typically 10% from the measured ones, but small ones can be far off, and in four salts with nearly degenerate d orbitals Fe's Mössbauer splittings were mostly 1.6 to 3 times too large."}, "notes": ["The gradients are for atoms at rest. Vzz is the tensor's principal value of largest size. A coupling is the size of eQVzz/h, for the isotope's tabulated quadrupole moment Q (Stone, IAEA, INDC(NDS)-0833, 2021).", "Spin–orbit coupling is left out, which can move the gradients at and beside Hf. In our tests it moved some heavy elements' by next to nothing, and Bi's in Bi₂Se₃ by over half.", "The gradients are those of the magnetic state, whose order, uneven filling of the orbitals or slight distortion can give a site a gradient or an asymmetry that the structure's symmetry forbids. Where it makes a site's atoms differ, the largest is given. An NQR line leaves out the hyperfine field of that order, which would split it."], "caution": "Some of these results are doubtful; see the notes after them.", "structure": {"cell": {"a": 7.216, "c": 4.21}, "sites": [["Y", "4g", 0.1768, 0.6768, 0], ["Hf", "2b", 0, 0, 0.5], ["Si", "4h", 0.3774, 0.8774, 0.5]], "relaxed_in": "r²SCAN", "starting_structure": "a calculated one from the Alexandria database"}, "values": {"sites": {"Y": {"Vzz_1e21_V_per_m2": -0.22, "asymmetry": 0.83}, "Hf": {"Vzz_1e21_V_per_m2": 16.4, "asymmetry": 0.0, "Vzz_axis": "along c", "isotope": "177Hf", "quadrupole_coupling_size_MHz": 1339, "highest_NQR_line_MHz": 287}, "Si": {"Vzz_1e21_V_per_m2": 2.72, "asymmetry": 0.16}}}, "ground_state": {"method": "r²SCAN", "program": "dft", "energy_above_hull_meV_per_atom": 103, "magnetic_order": "ferromagnetic"}, "notes_on_the_results": {"notes": ["At Y and Si, a coarser mesh of k-points may change the gradient by up to a quarter, or by 0.04 × 10²¹ V/m² where it is small.", "Where the asymmetry is near 1, Vzz's sign and axis say little.", "The remaining notes are on the crystal's structure and ground state.", "DFT often gives a metal weak moments that the real one lacks, so this one's may not be real."]}, "run_times": {"this_property": ["r²SCAN single point with electric field gradients, 2 runs (10 atoms, spin-polarised): 70 s (882 k-points) and 1.9 min (1,792 k-points) on 16 vCPUs (AMD EPYC)."]}}